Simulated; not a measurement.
{"formula": "TaNbCSe2", "space_group": "P3m1", "property": "band gap", "method": {"name": "HSE06, without phonons or spin–orbit coupling, but for the values that name the coupling", "program": "dft", "known_error": "In our tests HSE06 closed several narrow gaps, of up to 0.3 eV, and an optical one of 0.75 eV. A zero can also be false where the real crystal has a lower symmetry."}, "notes": ["The calculation keeps the crystal's symmetry, so it could miss a gap that needs orbitals or charges to order, or atoms to pair."], "values": {"band_gap_eV": 0.0, "band_gap_with_spin_orbit_eV": 0.0}, "structure": {"cell": {"a": 3.321, "c": 9.068}, "sites": [["Ta", "1a", 0, 0, 0], ["Nb", "1b", "1/3", "2/3", 0.2549], ["C", "1c", "2/3", "1/3", 0.124], ["Se", "1a", 0, 0, 0.4518], ["Se", "1b", "1/3", "2/3", 0.8042]], "relaxed_in": "r²SCAN+rVV10", "starting_structure": "a calculated one from the Open Quantum Materials Database"}, "ground_state": {"method": "r²SCAN+rVV10", "program": "dft", "energy_above_hull_meV_per_atom": 0, "band_gap_eV": 0.0, "band_gap_with_spin_orbit_eV": 0.0, "magnetic_order": "none"}, "notes_on_the_results": {"notes": ["When HSE06 is made self-consistent with spin–orbit coupling, there is still no gap."]}, "run_times": {"this_property": ["HSE06 single point with band energies (5 atoms, 192 k-points, bands at 10 k-points): 1.7 min on 16 vCPUs (AMD EPYC).", "HSE06 single point (5 atoms, 192 k-points): 19 s on 16 vCPUs (AMD EPYC).", "r²SCAN+SOC single point with band energies (5 atoms, 400 k-points, with a search for the band edges over many further k-points): 25 s on 16 vCPUs (AMD EPYC).", "HSE06+SOC single point with band energies (5 atoms, 192 k-points, bands at 3 k-points): 4.6 min on 16 vCPUs (AMD EPYC).", "r²SCAN single point, 2 runs (5 atoms): 6 s (144 k-points) and 15 s (1,125 k-points) on 4 vCPUs (AMD EPYC).", "r²SCAN single point with band energies (5 atoms, 576 k-points, bands at 323 k-points): 31 s on 4 vCPUs (AMD EPYC).", "Together these used 1.9 vCPU-hours."]}}